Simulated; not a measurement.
{"series": "added Cl, on bare Pd(100)", "what_changes": "the coverage", "about": "These values are gathered from the members' own records, and the series may have further members that aren't given here. A pair of members is compared in the methods that have both. The methods disagree on it if two put it in opposite orders, each by more than any stated margin, and it's otherwise too close to tell if one is within that margin. Signs are counted likewise. A percentage is null where the mean size is within the margin. Agreement between methods doesn't show that they're right.", "quantities": [{"quantity": "the mean energy of 1/2 Cl₂(g) → Cl(surface), in eV", "methods_and_checks": ["r²SCAN+rVV10, on the lowest structures that a search on learned potentials and DFT's relaxations found. A mean or a change counts from the starting surface. RPBE and rev-vdW-DF2 are single points on the r²SCAN+rVV10 structures and lattice, and of those only rev-vdW-DF2 has dispersion. The cell keeps the untreated lattice, so a modified layer can be strained. Energies have no zero-point, thermal or spin–orbit terms, and none is a barrier. Against measurements, r²SCAN+rVV10 overbound atoms on metals by a mean 12% of their bonds (28% for halogens), where RPBE erred by 5%, and its shifts of levels were off by 38%. Both missed our marks."], "members": [{"member": "0.8 per nm², or 1/16 for each (1×1) cell of the unreconstructed face", "note": "The added atoms lie on the surface, and break none of its back bonds. Its own record lists a doubt.", "r²SCAN+rVV10": -2.41, "RPBE": -1.55, "rev-vdW-DF2": -2.09}, {"member": "3.3 per nm², or 1/4 for each (1×1) cell of the unreconstructed face", "note": "The added atoms lie on the surface, and break none of its back bonds. Its own record lists a doubt.", "r²SCAN+rVV10": -2.4, "RPBE": -1.51, "rev-vdW-DF2": -2.06}, {"member": "6.6 per nm², or 1/2 for each (1×1) cell of the unreconstructed face", "note": "The added atoms lie on the surface, and break none of its back bonds. Its own record lists a doubt.", "r²SCAN+rVV10": -2.11, "RPBE": -1.19, "rev-vdW-DF2": -1.75}, {"member": "9.9 per nm², or 3/4 for each (1×1) cell of the unreconstructed face", "note": "The added atoms lie on the surface, and break none of its back bonds. Its own record lists a doubt.", "r²SCAN+rVV10": -1.67, "RPBE": -0.79, "rev-vdW-DF2": -1.39}, {"member": "13.2 per nm², or 1 for each (1×1) cell of the unreconstructed face", "note": "Back bonds broken in the cell: 28. Added atoms that lie beneath a neighbour: 8. Atoms other than H, N, O, S and halogens that lie over 1.2 Å from the starting places that they best match: 4 Pd (up to 4.3 Å; 4 lifted by over 1.5 Å, and at most 3.2). Its own record lists a doubt.", "r²SCAN+rVV10": -1.48, "RPBE": -0.79, "rev-vdW-DF2": -1.25}, {"member": "19.8 per nm², or 3/2 for each (1×1) cell of the unreconstructed face", "note": "Back bonds broken in the cell: 55. Added atoms that lie beneath a neighbour: 10. Atoms other than H, N, O, S and halogens that lie over 1.2 Å from the starting places that they best match: 9 Pd (up to 5.9 Å; 8 lifted by over 1.5 Å, and at most 4.4). With so many moved, another matching of the atoms could give far fewer broken and new bonds. New bonds among the surface's own atoms: 3 Pd–Pd. Its own record lists a doubt.", "r²SCAN+rVV10": -1.3, "RPBE": -0.72, "rev-vdW-DF2": -1.1}], "agreement": {"margin": 0.03, "all methods": {"on_each_member's_sign": {"agree": 6, "disagree": 0}, "on_each_pair's_order": {"agree": 13, "disagree": 0, "too_close_to_tell": 2}}, "RPBE against r²SCAN+rVV10": {"on_each_member's_sign": {"agree": 6, "disagree": 0}, "on_each_pair's_order": {"agree": 13, "disagree": 0, "too_close_to_tell": 2}, "mean_difference": 0.803, "mean_absolute_difference_as_percent_of_the_mean_size": 42.4, "mean_absolute_difference_in_changes_between_members_as_percent_of_their_mean_size": 26.5}, "rev-vdW-DF2 against r²SCAN+rVV10": {"on_each_member's_sign": {"agree": 6, "disagree": 0}, "on_each_pair's_order": {"agree": 14, "disagree": 0, "too_close_to_tell": 1}, "mean_difference": 0.288, "mean_absolute_difference_as_percent_of_the_mean_size": 15.2, "mean_absolute_difference_in_changes_between_members_as_percent_of_their_mean_size": 13.4}}}, {"quantity": "the change of the work function, in eV", "methods_and_checks": [{"for": ["0.8 per nm², or 1/16 for each (1×1) cell of the unreconstructed face", "3.3 per nm², or 1/4 for each (1×1) cell of the unreconstructed face", "6.6 per nm², or 1/2 for each (1×1) cell of the unreconstructed face", "9.9 per nm², or 3/4 for each (1×1) cell of the unreconstructed face"], "about": "r²SCAN+rVV10, on the lowest structures that a search on learned potentials and DFT's relaxations found. A mean or a change counts from the starting surface. RPBE and rev-vdW-DF2 are single points on the r²SCAN+rVV10 structures and lattice, and of those only rev-vdW-DF2 has dispersion. The cell keeps the untreated lattice, so a modified layer can be strained. Energies have no zero-point, thermal or spin–orbit terms, and none is a barrier. Against measurements, r²SCAN+rVV10 overbound atoms on metals by a mean 12% of their bonds (28% for halogens), where RPBE erred by 5%, and its shifts of levels were off by 38%. Both missed our marks."}, {"for": ["13.2 per nm², or 1 for each (1×1) cell of the unreconstructed face", "19.8 per nm², or 3/2 for each (1×1) cell of the unreconstructed face"], "about": "r²SCAN+rVV10, on the lowest structures that a search on learned potentials and DFT's relaxations found. A mean or a change counts from the starting surface. RPBE and rev-vdW-DF2 are single points on the r²SCAN+rVV10 structures and lattice, and of those only rev-vdW-DF2 has dispersion. The cell keeps the untreated lattice, so a modified layer can be strained. Energies have no zero-point, thermal or spin–orbit terms, and none is a barrier. Against measurements, r²SCAN+rVV10 overbound atoms on metals by a mean 12% of their bonds (28% for halogens), where RPBE erred by 5%, and its shifts of levels were off by 38%. Both missed our marks. A rebuilt layer's shift of levels depends on the structure that its search ended in, which all the methods share. In 76 such layers a second search moved it by a mean 22% (0.24 eV) in r²SCAN+rVV10, and by up to 2 eV, with a change of sign. It moved 78 plain overlayers' shifts by a mean 4%, and seven of those by 0.05 to 0.5 eV."}], "members": [{"member": "0.8 per nm², or 1/16 for each (1×1) cell of the unreconstructed face", "note": "Its own record lists a doubt.", "r²SCAN+rVV10": 0.07, "RPBE": 0.05, "rev-vdW-DF2": 0.02}, {"member": "3.3 per nm², or 1/4 for each (1×1) cell of the unreconstructed face", "note": "Its own record lists a doubt.", "r²SCAN+rVV10": 0.19, "RPBE": 0.13, "rev-vdW-DF2": 0.03}, {"member": "6.6 per nm², or 1/2 for each (1×1) cell of the unreconstructed face", "note": "Its own record lists a doubt.", "r²SCAN+rVV10": 0.55, "RPBE": 0.51, "rev-vdW-DF2": 0.33}, {"member": "9.9 per nm², or 3/4 for each (1×1) cell of the unreconstructed face", "note": "Its own record lists a doubt.", "r²SCAN+rVV10": 1.21, "RPBE": 1.0, "rev-vdW-DF2": 0.81}, {"member": "13.2 per nm², or 1 for each (1×1) cell of the unreconstructed face", "note": "Its own record lists a doubt.", "r²SCAN+rVV10": 0.94, "RPBE": 0.86, "rev-vdW-DF2": 0.67}, {"member": "19.8 per nm², or 3/2 for each (1×1) cell of the unreconstructed face", "note": "Its own record lists a doubt.", "r²SCAN+rVV10": 0.96, "RPBE": 0.92, "rev-vdW-DF2": 0.72}], "agreement": {"margin": 0.03, "all methods": {"on_each_member's_sign": {"agree": 4, "disagree": 0, "too_close_to_tell": 2}, "on_each_pair's_order": {"agree": 13, "disagree": 0, "too_close_to_tell": 2}}, "RPBE against r²SCAN+rVV10": {"on_each_member's_sign": {"agree": 6, "disagree": 0}, "on_each_pair's_order": {"agree": 14, "disagree": 0, "too_close_to_tell": 1}, "mean_difference": -0.075, "mean_absolute_difference_as_percent_of_the_mean_size": 11.5, "mean_absolute_difference_in_changes_between_members_as_percent_of_their_mean_size": 13.0}, "rev-vdW-DF2 against r²SCAN+rVV10": {"on_each_member's_sign": {"agree": 4, "disagree": 0, "too_close_to_tell": 2}, "on_each_pair's_order": {"agree": 13, "disagree": 0, "too_close_to_tell": 2}, "mean_difference": -0.223, "mean_absolute_difference_as_percent_of_the_mean_size": 34.2, "mean_absolute_difference_in_changes_between_members_as_percent_of_their_mean_size": 25.0}}}, {"quantity": "the energy to take off Pd(g), in eV", "methods_and_checks": ["r²SCAN+rVV10. Each value is one local removal from the lowest structure that a search found, with ligands from within 5 Å. What stays behind was only relaxed, so a value is an upper bound, and can jump by several eV between members with the atom that was within reach and how well its hole heals. All the methods share those structures, so their agreement doesn't make such a jump a trend in etching. None has been checked against a measurement. RPBE and rev-vdW-DF2 are single points on the r²SCAN+rVV10 structures and lattice, and of those only rev-vdW-DF2 has dispersion. The cell keeps the untreated lattice, so a modified layer can be strained. Energies have no zero-point, thermal or spin–orbit terms, and none is a barrier."], "members": [{"member": "0.8 per nm², or 1/16 for each (1×1) cell of the unreconstructed face", "note": "Bonds cut: 8 Pd–Pd and 1 Pd–Cl. Its own record lists a doubt.", "r²SCAN+rVV10": 4.98, "RPBE": 3.38, "rev-vdW-DF2": 4.52}, {"member": "3.3 per nm², or 1/4 for each (1×1) cell of the unreconstructed face", "note": "Bonds cut: 8 Pd–Pd and 1 Pd–Cl. Its own record lists a doubt.", "r²SCAN+rVV10": 4.96, "RPBE": 3.37, "rev-vdW-DF2": 4.53}, {"member": "6.6 per nm², or 1/2 for each (1×1) cell of the unreconstructed face", "note": "Bonds cut: 8 Pd–Pd and 2 Pd–Cl. Its own record lists a doubt.", "r²SCAN+rVV10": 4.71, "RPBE": 2.97, "rev-vdW-DF2": 4.15}, {"member": "9.9 per nm², or 3/4 for each (1×1) cell of the unreconstructed face", "note": "Bonds cut: 8 Pd–Pd and 2 Pd–Cl. Its own record lists a doubt.", "r²SCAN+rVV10": 4.84, "RPBE": 3.03, "rev-vdW-DF2": 4.15}, {"member": "13.2 per nm², or 1 for each (1×1) cell of the unreconstructed face", "note": "Bonds cut: 6 Pd–Pd and 2 Pd–Cl. Its own record lists a doubt.", "r²SCAN+rVV10": 4.5, "RPBE": 2.91, "rev-vdW-DF2": 4.11}, {"member": "19.8 per nm², or 3/2 for each (1×1) cell of the unreconstructed face", "note": "Bonds cut: 2 Pd–Pd and 3 Pd–Cl. Its own record lists a doubt.", "r²SCAN+rVV10": 4.79, "RPBE": 3.11, "rev-vdW-DF2": 4.37}], "agreement": {"margin": 0.03, "all methods": {"on_each_member's_sign": {"agree": 6, "disagree": 0}, "on_each_pair's_order": {"agree": 12, "disagree": 1, "too_close_to_tell": 2}}, "RPBE against r²SCAN+rVV10": {"on_each_member's_sign": {"agree": 6, "disagree": 0}, "on_each_pair's_order": {"agree": 13, "disagree": 1, "too_close_to_tell": 1}, "mean_difference": -1.67, "mean_absolute_difference_as_percent_of_the_mean_size": 34.8, "mean_absolute_difference_in_changes_between_members_as_percent_of_their_mean_size": 50.9}, "rev-vdW-DF2 against r²SCAN+rVV10": {"on_each_member's_sign": {"agree": 6, "disagree": 0}, "on_each_pair's_order": {"agree": 12, "disagree": 1, "too_close_to_tell": 2}, "mean_difference": -0.492, "mean_absolute_difference_as_percent_of_the_mean_size": 10.3, "mean_absolute_difference_in_changes_between_members_as_percent_of_their_mean_size": 60.9}}}, {"quantity": "the energy to take off PdCl₂(g), in eV", "methods_and_checks": ["r²SCAN+rVV10. Each value is one local removal from the lowest structure that a search found, with ligands from within 5 Å. What stays behind was only relaxed, so a value is an upper bound, and can jump by several eV between members with the atom that was within reach and how well its hole heals. All the methods share those structures, so their agreement doesn't make such a jump a trend in etching. None has been checked against a measurement. RPBE and rev-vdW-DF2 are single points on the r²SCAN+rVV10 structures and lattice, and of those only rev-vdW-DF2 has dispersion. The cell keeps the untreated lattice, so a modified layer can be strained. Energies have no zero-point, thermal or spin–orbit terms, and none is a barrier."], "members": [{"member": "3.3 per nm², or 1/4 for each (1×1) cell of the unreconstructed face", "note": "Bonds cut: 8 Pd–Pd and 7 Pd–Cl. It had 1 of its 2 ligands, and took 1 from other atoms. Its own record lists a doubt.", "r²SCAN+rVV10": 6.37, "RPBE": 3.78, "rev-vdW-DF2": 5.68}, {"member": "6.6 per nm², or 1/2 for each (1×1) cell of the unreconstructed face", "note": "Bonds cut: 8 Pd–Pd and 6 Pd–Cl. It had 2 of its 2 ligands already. Its own record lists a doubt.", "r²SCAN+rVV10": 5.0, "RPBE": 1.84, "rev-vdW-DF2": 3.94}, {"member": "9.9 per nm², or 3/4 for each (1×1) cell of the unreconstructed face", "note": "Bonds cut: 8 Pd–Pd and 6 Pd–Cl. It had 2 of its 2 ligands, but by the net change it left 1 of those behind, and took 1 from other atoms. Its own record lists a doubt.", "r²SCAN+rVV10": 2.94, "RPBE": 0.05, "rev-vdW-DF2": 2.4}, {"member": "13.2 per nm², or 1 for each (1×1) cell of the unreconstructed face", "note": "Bonds cut: 5 Pd–Cl. It had 2 of its 2 ligands already. Its own record lists a doubt.", "r²SCAN+rVV10": 3.13, "RPBE": 1.52, "rev-vdW-DF2": 2.87}, {"member": "19.8 per nm², or 3/2 for each (1×1) cell of the unreconstructed face", "note": "Bonds cut: 1 Pd–Pd and 4 Pd–Cl. It had 2 of its 2 ligands already. Its own record lists a doubt.", "r²SCAN+rVV10": 3.77, "RPBE": 1.58, "rev-vdW-DF2": 3.35}], "agreement": {"margin": 0.03, "all methods": {"on_each_member's_sign": {"agree": 5, "disagree": 0}, "on_each_pair's_order": {"agree": 10, "disagree": 0}}, "RPBE against r²SCAN+rVV10": {"on_each_member's_sign": {"agree": 5, "disagree": 0}, "on_each_pair's_order": {"agree": 10, "disagree": 0}, "mean_difference": -2.49, "mean_absolute_difference_as_percent_of_the_mean_size": 58.7, "mean_absolute_difference_in_changes_between_members_as_percent_of_their_mean_size": 43.5}, "rev-vdW-DF2 against r²SCAN+rVV10": {"on_each_member's_sign": {"agree": 5, "disagree": 0}, "on_each_pair's_order": {"agree": 10, "disagree": 0}, "mean_difference": -0.594, "mean_absolute_difference_as_percent_of_the_mean_size": 14.0, "mean_absolute_difference_in_changes_between_members_as_percent_of_their_mean_size": 21.4}}}]}